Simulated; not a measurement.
{"formula": "NbV3Se2S6", "space_group": "Pmm2", "property": "magnetic ground state among collinear orders", "method": {"name": "r²SCAN+rVV10", "program": "dft", "known_error": "On metals of V to Ni other than oxides and halides in our tests, it told rightly whether a magnet has a net moment or is an antiferromagnet in 82 of 96, made strong magnets' net moments 14% too large on average, and gave moments to 13 of 22 that have no magnetic order. Its competing phases and elements may have used any of our builds. Put on one zero, their energies agreed within 0.13 meV per atom in nine of ten, but about one magnetic run in fifty ended in another state."}, "notes": ["The moments are spins alone, and a site's is that within a sphere whose radius is about 0.4 of its atom's shortest bond.", "A label such as V1 counts that element's sites, in the structure's order.", "The polarisation is averaged over about 0.1 eV.", "Moments that are too large can reverse the polarisation's sign, as they do in iron.", "In our tests, without rVV10, r²SCAN made most magnetic metals' net moments too large, a few by over half. A weak moment can be several times too large, and even a large one may not be real."], "caution": "Some of these results are doubtful; see the notes after them.", "structure": {"cell": {"a": 3.264, "b": 12.424, "c": 5.642}, "sites": [["Nb", "1a", 0, 0, 0], ["V", "1b", 0, 0.5, 0.3429], ["V", "1c", 0.5, 0, 0.4992], ["V", "1d", 0.5, 0.5, 0.8271], ["Se", "2g", 0, 0.3723, 0.0021], ["S", "2g", 0, 0.1213, 0.3411], ["S", "2h", 0.5, 0.1247, 0.8239], ["S", "2h", 0.5, 0.3815, 0.5014]], "relaxed_in": "r²SCAN+rVV10", "starting_structure": "a calculated one, made by putting other elements into a structure from the Materials Project or the Crystallography Open Database and relaxing it with the learned potential PET-OMat"}, "values": {"magnetic_order": "ferrimagnetic", "kind_of_order_is_decided_in_this_method": false, "net_moment_μB_per_formula_unit": 0.02, "magnetisation_T": 0.001, "site_moments_μB": {"Nb": -0.35, "V1": 0.99, "V2": -1.17, "V3": 0.93, "Se": -0.09, "S1": 0.05, "S3": -0.07}, "spin_polarisation_at_fermi_level_percent": 64, "list_of_orders": [{"order": "the ground state's order (spins opposed in none of the V1–V3 pairs at 3.18 Å, none at 3.34 Å and all of the V1–V2 pairs at 6.48 Å)", "energy_meV_per_magnetic_atom": -1.0}, {"order": "spins opposed in none of the V1–V3 pairs at 3.18 Å, none at 3.34 Å and half of the V1–V2 pairs at 6.48 Å", "energy_meV_per_magnetic_atom": -0.4}, {"order": "parallel spins", "energy_meV_per_magnetic_atom": 0}, {"order": "spins opposed in all of the V1–V3 pairs at 3.18 Å, none at 3.34 Å and none of the V1–V2 pairs at 6.48 Å (0.1 μB on Nb and 0.3 to 1.1 μB on V)", "energy_meV_per_magnetic_atom": 29}]}, "ground_state": {"method": "r²SCAN+rVV10", "program": "dft", "energy_above_hull_meV_per_atom": 57}, "notes_on_the_results": {"notes": ["By their coarse meshes of k-points, the list's energies can be several meV off.", "The magnetic order is undecided, since the lowest states are too close to rank with confidence. One of them has a net moment of 3.9 μB per formula unit, and the values are for another. Spins are parallel out to 5.70 Å, and opposed in all of the V2–V3 pairs at 6.48 Å and in all of the V1–V2 pairs at 6.48 Å.", "This is the lowest state found from 26 collinear starts. The list's distances and energies, per V, are from rougher runs with fewer k-points, on the structure relaxed from parallel spins. With the two compared states relaxed and with the full k-points, this state lies 0.9 meV per V below parallel spins. The list leaves out further states, from +23 up.", "It isn't a half-metal: the spin of the negative moments has a gap of 0.25 eV, but the Fermi level lies 0.10 eV below it.", "The ground state's bands, in r²SCAN+rVV10, touch or overlap only slightly, and that functional can close a real gap."]}}